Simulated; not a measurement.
{"formula": "ZrTaNb14", "space_group": "Cmmm", "property": "Bader charges", "method": {"name": "r²SCAN, with Bader's analysis of the density", "program": "our DFT code", "known_error": "In our tests on over 100 crystals, our DFT code's and VASP's mean charges of an element differed by 0.01 e in the median, and by about 0.3 e at most, in perchlorates, where our DFT code's match a calculation with all the electrons."}, "notes": ["Sites are numbered by element in the order of the structure's list, and are given only where an element's atoms differ by 0.05 e or more.", "A Bader charge is not an oxidation state: in a salt it's usually smaller, and in an alloy it also counts how the atoms share the space.", "Our own script averages the atoms' charges, and gives any maximum of the density on a bond between two like atoms of a non-metal or metalloid to those atoms.", "Electrons between the atoms, as in an electride, count as an atom's unless the density has a maximum there.", "The values leave out spin–orbit coupling."], "structure": {"cell": {"a": 6.643, "b": 9.46, "c": 9.308}, "sites": [["Zr", "2a", 0, 0, 0], ["Ta", "2b", 0.5, 0, 0], ["Nb", "2c", 0.5, 0, 0.5], ["Nb", "2d", 0, 0, 0.5], ["Nb", "4e", 0.25, 0.25, 0], ["Nb", "4f", 0.25, 0.25, 0.5], ["Nb", "8n", 0, 0.2503, 0.248], ["Nb", "8o", 0.2532, 0, 0.2589]], "relaxed_in": "r²SCAN", "starting_structure": "a calculated one from the Alexandria database"}, "values": {"mean_charges_e": {"Zr": 0.86, "Ta": -0.29, "Nb": -0.04}, "charges_of_unlike_sites_e": {"Nb1": -0.03, "Nb2": -0.04, "Nb3": -0.15, "Nb4": 0.03, "Nb5": -0.02, "Nb6": -0.05}, "mean_basin_volumes_Å3": {"Zr": 15.6, "Ta": 20.4, "Nb": 18.3}}, "ground_state": {"method": "r²SCAN", "program": "our DFT code", "energy_above_hull_meV_per_atom": 26, "magnetic_order": "none"}, "run_times": {"this_property": ["Our DFT code, r²SCAN single point with Bader charges (16 atoms, 768 k-points): 50 s on 16 vCPUs (Intel Xeon)."]}}